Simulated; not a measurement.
{"formula": "Pb7O4(BO3)Br3", "space_group": "C2/c", "property": "relaxed structure and ground state", "method": {"name": "revPBE+D3", "program": "dft", "in_general": "The crystal is relaxed with density functional theory in a plane-wave PAW code, using revPBE+D3, with spin. That is revPBE, a GGA functional, with the D3(BJ) correction for dispersion forces. DFT starts from a learned potential's guess (PET-MAD or PET-OMat) where that lies near the starting structure, and from the starting structure too where the guess goes far. A few collinear magnetic orders are tried wherever a moment survives, and the relaxation keeps the starting symmetry unless such an order lowers it. All this is at 0 K, for perfectly ordered crystals, without zero-point energy, spin–orbit coupling or a Hubbard U.", "caveats": ["Spin–orbit coupling, which is left out, may narrow this gap. In our tests on 186 insulators with lead, pooled over methods from PBE and r²SCAN to hybrids and G₀W₀, it took 0.3 eV off the gap in the median, and up to 1.4."]}, "structure": {"cell": {"a": 16.21, "b": 9.011, "c": 21.346, "beta": 96.8}, "sites": [["Pb", "8f", 0.0328, 0.1527, 0.9463], ["Pb", "8f", 0.0376, 0.2391, 0.1152], ["Pb", "8f", 0.1134, 0.461, 0.5143], ["Pb", "8f", 0.1141, 0.3637, 0.6839], ["Pb", "8f", 0.138, 0.234, 0.2833], ["Pb", "8f", 0.1919, 0.0646, 0.5753], ["Pb", "8f", 0.2283, 0.1663, 0.8548], ["B", "8f", 0.2182, 0.002, 0.7145], ["O", "8f", 0.0152, 0.347, 0.0189], ["O", "8f", 0.0654, 0.0454, 0.0497], ["O", "8f", 0.103, 0.2604, 0.5882], ["O", "8f", 0.1422, 0.4227, 0.1248], ["O", "8f", 0.1911, 0.1075, 0.1712], ["O", "8f", 0.2288, 0.0347, 0.2785], ["O", "8f", 0.2332, 0.1452, 0.6953], ["Br", "4c", 0.25, 0.25, 0], ["Br", "4e", 0, 0.9559, 0.25], ["Br", "8f", 0.0779, 0.4606, 0.8473], ["Br", "8f", 0.1683, 0.1421, 0.4181]], "relaxed_in": "revPBE+D3", "starting_structure": "a measured one from the Crystallography Open Database", "before_relaxation": {"space_group": "C2/c", "cell": {"a": 16.197, "b": 8.928, "c": 21.278, "beta": 97.88}, "sites": [["Pb", "8f", 0.0327, 0.1523, 0.9465], ["Pb", "8f", 0.0384, 0.2387, 0.1143], ["Pb", "8f", 0.1122, 0.4602, 0.5144], ["Pb", "8f", 0.1144, 0.3654, 0.6833], ["Pb", "8f", 0.1393, 0.2347, 0.2827], ["Pb", "8f", 0.1901, 0.0647, 0.5756], ["Pb", "8f", 0.2295, 0.1655, 0.8533], ["B", "8f", 0.2165, 0.0036, 0.716], ["O", "8f", 0.0158, 0.3455, 0.0181], ["O", "8f", 0.066, 0.0442, 0.0491], ["O", "8f", 0.1024, 0.2611, 0.5892], ["O", "8f", 0.1428, 0.4212, 0.1253], ["O", "8f", 0.1899, 0.1037, 0.1706], ["O", "8f", 0.2286, 0.0388, 0.279], ["O", "8f", 0.2336, 0.1463, 0.6986], ["Br", "4c", 0.25, 0.25, 0], ["Br", "4e", 0, 0.9516, 0.25], ["Br", "8f", 0.0765, 0.4611, 0.8505], ["Br", "8f", 0.1693, 0.1418, 0.417]]}}, "values": {"volume_Å3_per_atom": 21.5, "density_g_per_cm3": 7.78, "formation_energy_eV_per_atom": -1.284, "band_gap_eV": 1.84, "least_direct_gap_eV": 1.87, "magnetic_order": "none"}, "measured": ["Measured at an unlisted temperature: a = 16.197 Å, b = 8.928 Å, c = 21.278 Å and β = 97.88° (Dong et al., Inorganic Chemistry, 2013; COD 4336254). The relaxed volume is 1.6% larger. In the measured cell, the relaxed fractional coordinates put every atom within 0.08 Å of its measured place."], "notes_on_the_results": {"notes": ["Relaxed Pb₇O₄(BO₃)Br₃: space group C2/c, 72 atoms in the primitive cell, 21.50 Å³ per atom, 7.78 g/cm³", "Neighbours: Pb1 has 4 O at 2.38 to 2.44 Å, 3 Br (1 at 3.54, 1 at 3.61 and 1 at 3.68 Å) and 6 Pb at 3.68 to 3.92 Å [1 more Br at 4.27 Å]. Pb2 has 4 O (3 at 2.26 to 2.36 and 1 at 2.89 Å), 3 Br (2 at 3.44 and 1 at 3.95 Å) and 9 Pb at 3.68 to 4.01 Å [1 more Br at 4.46 Å]. Pb3 has 4 O (2 at 2.36, 1 at 2.42 and 1 at 2.57 Å) and 4 Br at 3.46 to 3.78 Å [PbO₄Br₄ square antiprism; 1 more Br at 4.53 Å]. Pb4 has 4 O (2 at 2.23 to 2.37 and 2 at 2.73 to 2.75 Å, the nearest two 81° apart), 3 Br (1 at 3.23, 1 at 3.71 and 1 at 3.78 Å) and 1 Pb at 3.72 Å [1 more Br at 4.36 Å]. Pb5 has 3 O (1 at 2.33, 1 at 2.35 and 1 at 2.87 Å, the nearest two 79° apart) and 3 Br (1 at 2.98, 1 at 3.27 and 1 at 3.38 Å). Pb6 has 4 O at 2.29 to 2.67 Å and 3 Br (1 at 3.41, 1 at 3.45 and 1 at 3.47 Å) [1 more Br at 4.01 Å]. Pb7 has 3 O (1 at 2.24, 1 at 2.44 and 1 at 2.52 Å) and 3 Br (1 at 3.17, 1 at 3.29 and 1 at 3.59 Å) [1 more O at 3.42 Å]. B has 3 O (1 at 1.38 and 2 at 1.39 Å). O1, O2 and O3 have 4 Pb at 2.23 to 2.44 Å. O4 has 4 Pb at 2.24 to 2.57 Å. O5 has 1 B at 1.39 Å and 4 Pb at 2.52 to 2.89 Å. O6 has 1 B at 1.39 Å and 3 Pb (1 at 2.33, 1 at 2.44 and 1 at 2.73 Å). O7 has 1 B at 1.38 Å and 3 Pb (1 at 2.35, 1 at 2.67 and 1 at 2.75 Å). Br1 has 8 Pb at 3.17 to 3.68 Å. Br2 has 6 Pb (2 at 3.38, 2 at 3.78 and 2 at 3.95 Å, the nearest two 84° apart). Br3 has 7 Pb at 3.23 to 3.71 Å. Br4 has 6 Pb at 2.98 to 3.54 Å. The shortest Pb–B distance is 2.97 Å.", "Formation energy: −1.284 eV per atom, from fcc Pb (space group Fm-3m), α-rhombohedral B (space group R-3m), O₂ molecules and solid Br₂ (space group Cmce).", "Magnetism: no moments survive from a start with parallel spins.", "Band gap (revPBE+D3): 1.84 eV, indirect, from a point near k = (0, 0.35, 0) to Γ. At their nearest, the two edges' k-points lie 0.24 Å⁻¹ apart. The least direct gap is 1.87 eV, at Γ. Spin–orbit coupling, which is left out, may narrow this gap. In our tests on 186 insulators with lead, pooled over methods from PBE and r²SCAN to hybrids and G₀W₀, it took 0.3 eV off the gap in the median, and up to 1.4. Here k is in the reciprocal axes of the conventional cell."]}, "run_times": {"this_calculation": ["The learned potential PET-MAD, first guess at the structure, which DFT may not use (72 atoms): 17 s on 4 vCPUs (AMD EPYC).", "revPBE+D3 single point (72 atoms, 9 k-points, spin-polarised): 56 s on 16 vCPUs (AMD EPYC).", "revPBE+D3 relaxation, 2 runs (72 atoms): 34 s (9 k-points, 9 steps) and 70 s (30 k-points, 3 steps) on 16 vCPUs (AMD EPYC).", "revPBE+D3 single point with band energies, 2 runs (72 atoms, 9 k-points): 28 s (bands at 13 k-points) and 56 s (bands at 32 k-points) on 16 vCPUs (AMD EPYC).", "s-dftd3, D3 dispersion energies at several volumes (72 atoms): 1 s on 4 vCPUs (AMD EPYC).", "Together these used 66 vCPU-minutes."]}}